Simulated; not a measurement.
{"formula": "Pb6O(BO3)3F", "space_group": "Pbcm", "property": "electric field gradients and quadrupole couplings", "method": {"name": "r²SCAN", "program": "dft", "known_error": "In our tests on 74 crystals, 83 quadrupole couplings of various elements lay typically 10% from the measured ones, and within 25% four times in five, though small ones can be far off."}, "notes": ["The gradients are for atoms at rest. Vzz is the tensor's principal value of largest size. A coupling is the size of eQVzz/h, for the isotope's tabulated quadrupole moment Q (Stone, IAEA, INDC(NDS)-0833, 2021). A site's number counts its element's sites in the structure's order.", "Spin–orbit coupling is left out, which can move the gradients at and beside Pb. In our tests it moved some heavy elements' by next to nothing, and Bi's in Bi₂Se₃ by over half.", "We haven't compared a gradient at Pb1, Pb2, Pb3 and Pb4 with measurement, so the known error doesn't cover it.", "The remaining notes are on the crystal's structure and ground state.", "The gap in r²SCAN is typically 20 to 30% too narrow, by our tests.", "With spin–orbit coupling a gap in r²SCAN is usually too narrow, so it needn't be nearer the real one than the gap without."], "caution": "Some of these results are doubtful; see the notes after them.", "structure": {"cell": {"a": 6.888, "b": 17.216, "c": 11.132}, "sites": [["Pb", "4d", 0.0702, 0.0297, 0.25], ["Pb", "4d", 0.4151, 0.4366, 0.25], ["Pb", "8e", 0.0103, 0.1645, 0.5894], ["Pb", "8e", 0.4678, 0.6551, 0.0624], ["B", "4d", 0.3069, 0.2263, 0.25], ["B", "8e", 0.2779, 0.0053, 0.5032], ["O", "4d", 0.085, 0.4107, 0.25], ["O", "4d", 0.4065, 0.1537, 0.25], ["O", "8e", 0.2302, 0.5349, 0.5984], ["O", "8e", 0.2785, 0.0859, 0.5066], ["O", "8e", 0.2716, 0.2421, 0.6402], ["O", "8e", 0.3279, 0.5333, 0.1081], ["F", "4d", 0.1568, 0.7725, 0.25]], "relaxed_in": "r²SCAN", "starting_structure": "a calculated one from the Materials Project"}, "values": {"sites": {"Pb1": {"Vzz_1e21_V_per_m2": -33.1, "asymmetry": 0.54}, "Pb2": {"Vzz_1e21_V_per_m2": -28.9, "asymmetry": 0.04}, "Pb3": {"Vzz_1e21_V_per_m2": -38.0, "asymmetry": 0.35}, "Pb4": {"Vzz_1e21_V_per_m2": -31.9, "asymmetry": 0.36}, "B1": {"Vzz_1e21_V_per_m2": 2.56, "asymmetry": 0.37, "Vzz_axis": "at 88° to its shortest bond (to O)", "isotope": "11B", "quadrupole_coupling_size_MHz": 2.52, "highest_NQR_line_MHz": 1.29}, "B2": {"Vzz_1e21_V_per_m2": 2.65, "asymmetry": 0.15, "Vzz_axis": "at 89° to its shortest bond (to O)", "isotope": "11B", "quadrupole_coupling_size_MHz": 2.6, "highest_NQR_line_MHz": 1.3}, "O1": {"Vzz_1e21_V_per_m2": -1.84, "asymmetry": 0.6, "isotope": "17O", "quadrupole_coupling_size_MHz": 1.14, "highest_NQR_line_MHz": 0.322}, "O2": {"Vzz_1e21_V_per_m2": -3.21, "asymmetry": 0.8, "isotope": "17O", "quadrupole_coupling_size_MHz": 1.99, "highest_NQR_line_MHz": 0.544}, "O3": {"Vzz_1e21_V_per_m2": 4.39, "asymmetry": 0.83, "isotope": "17O", "quadrupole_coupling_size_MHz": 2.72, "highest_NQR_line_MHz": 0.739}, "O4": {"Vzz_1e21_V_per_m2": -7.86, "asymmetry": 0.45, "isotope": "17O", "quadrupole_coupling_size_MHz": 4.86, "highest_NQR_line_MHz": 1.41}, "O5": {"Vzz_1e21_V_per_m2": -4.96, "asymmetry": 0.81, "isotope": "17O", "quadrupole_coupling_size_MHz": 3.07, "highest_NQR_line_MHz": 0.837}, "O6": {"Vzz_1e21_V_per_m2": 3.6, "asymmetry": 0.85, "isotope": "17O", "quadrupole_coupling_size_MHz": 2.23, "highest_NQR_line_MHz": 0.605}, "F": {"Vzz_1e21_V_per_m2": -3.83, "asymmetry": 0.25}}}, "ground_state": {"method": "r²SCAN", "program": "dft", "energy_above_hull_meV_per_atom": 2, "magnetic_order": "none"}, "notes_on_the_results": {"notes": ["By Löwdin's projections, B1's p orbital along the axis of Vzz holds 0.56 electrons, and the two across it 0.64 each on average; B2's p orbital along the axis of Vzz holds 0.54 electrons, and the two across it 0.64 each on average. These counts move charge from anions to cations, so they compare only between sites with like neighbours, and to about 0.03 electron. In our tests an imbalance of under 0.2 electron followed the gradient poorly.", "Where the asymmetry is near 1, Vzz's sign and axis say little.", "The remaining notes are on the crystal's structure and ground state.", "The ground state's band edges weren't searched for again with spin–orbit coupling, so its gap with that may be too wide."]}, "run_times": {"this_property": ["r²SCAN single point with electric field gradients (80 atoms, 36 k-points): 43 s on 16 vCPUs (Intel Xeon).", "r²SCAN single point (80 atoms, 36 k-points): 90 s on 16 vCPUs (Intel Xeon).", "Together these used 35 vCPU-minutes."]}}